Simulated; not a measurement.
{"formula": "AcRu2Si2", "space_group": "I4/mmm", "property": "plasma frequency and Fermi velocity", "method": {"name": "r²SCAN", "program": "The DFT code and BoltzTraP2 26.3.1", "known_error": "In our tests on 28 metals, its plasma frequencies missed the measured ones by 13% in the median and were mostly too high, most of all in the magnets Fe and FeSn, at 1.7 and 2.6 times the measured."}, "notes": ["BoltzTraP2 interpolated the bands from 210 irreducible k-points. The sums over the Fermi surface are at 300 K, without spin–orbit coupling. The plasma frequency is Drude's, unscreened. All electrons are taken to have one mean free path λ, which isn't calculated. Correlations that make electrons heavier are left out."], "structure": {"cell": {"a": 4.262, "c": 10.462}, "sites": [["Ac", "2a", 0, 0, 0], ["Ru", "4d", 0, 0.5, 0.25], ["Si", "4e", 0, 0, 0.3503]], "relaxed_in": "r²SCAN", "starting_structure": "a calculated one from the Alexandria database"}, "values": {"plasma_frequency_eV": 3.93, "rms_fermi_velocity_1e5_m_per_s": 6.07, "resistivity_times_mean_free_path_1e-16_ohm_m2": 19.8, "lowest_plasma_frequency_eV": 3.21, "highest_plasma_frequency_eV": 5.07, "resistivity_times_mean_free_path_along_best_axis_1e-16_ohm_m2": 12.1, "resistivity_times_mean_free_path_along_worst_axis_1e-16_ohm_m2": 29.2}, "ground_state": {"method": "r²SCAN", "program": "dft", "energy_above_hull_meV_per_atom": 0, "magnetic_order": "none"}, "notes_on_the_results": {"notes": ["The plasma frequency is 3.21 eV in the ab plane and 5.07 along c, with a root mean square of 3.93. On their own k-mesh, these sums have 0.31 states per eV and atom at the Fermi level.", "The resistivity times λ is 29.2 × 10⁻¹⁶ Ω m² in the ab plane and 12.1 along c, with a harmonic mean of 19.8."]}, "run_times": {"this_property": ["r²SCAN single point with band energies, 3 runs (5 atoms, 512 k-points): from 6 s (bands at 89 k-points) to 23 s (bands at 320 k-points) on 4 vCPUs, summing to 38 s.", "BoltzTraP2, band interpolation and Boltzmann transport, 2 runs (5 atoms, 4 bands): 4 s (89 irreducible k-points) and 4 s (210 irreducible k-points) on 4 vCPUs (AMD EPYC).", "Together these used 3.1 vCPU-minutes."]}}